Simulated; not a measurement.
{"material": "amorphous SiO₂/largely crystalline HfO₂ with an oxide layer of 75% Gd and 25% Be", "family": "dipole layers between amorphous silica and largely crystalline hafnia", "design": {"dopant": "Be", "codopant": "Gd", "share": 75}, "added_cations_1e14_per_cm2": {"Be": 1.81, "Gd": 5.44}, "method": "Learned potentials made this structure. NEP89 quenched the two films, and PET-MAD relaxed them, and then, with every mass set to 25 u, melted the middle of the stack at 5000 K, held it at 3200 K for 4.5 ps, cooled it to 1400 K in 9 ps and then to 100 K, and relaxed it. r²SCAN in VASP at 420 eV (PAW, Γ point, dipole correction) then relaxed it for up to 12 steps, towards 0.12 eV/Å. Atoms tagged 0 stayed where the potentials put them, and those tagged 2 moved as one body. A threshold shift is the vacuum step of a blank, which is the same stack with a layer of HfO₂, less this stack's. The learned potential is poor for open 4f shells, so it melted Y in place of Gd, and only the DFT relaxation tells the two apart. There Gd is trivalent, with its 4f electrons held in the core, so their levels are left out of the gap. Our DFT code has no PAW file of Eu, Gd or Yb with 4f in the core, so VASP calculated these cells. The undoped ones are our DFT code's.", "check_against_measurements": "This method missed its check: for six elements, differences between mean shifts were 0.32 V off, where 0.25 was allowed and predicting no change gives 0.44. That supports a large change's direction, and not its size. The other quantities are unchecked. No measured shift was compared for Be. Measured with Gd alone, in other stacks: about −0.35 V from a cap of unknown dose, though +0.11 V without the gate's silicon overlayer (Caraveo-Frescas et al., Applied Physics Letters, 2012).", "limits": "There is no silicon channel, gate metal or fixed charge, and the layer was put at the interface by hand. The potentials have no explicit long-range electrostatics. PET-MAD's energies favour large dipoles more than r²SCAN's do, so it probably exaggerates differences between layers. The slab's free faces can set its gap. The melt's height is fixed by an assumed volume for each oxide, which the added thickness mostly repeats.", "note": "This is one small glass. Its step scatters from glass to glass by 0.6 to 1.2 V, depending on the layer, so only the mean of many is a prediction. A state's shares are of its weight inside VASP's PAW spheres, and another division would give other shares.", "zero_of_the_shifts": "The blank only adds HfO₂ to HfO₂, which should shift nothing, yet its vacuum step lies 0.26 ± 0.05 V from that of the stack with no layer, for an unknown cause. So the zero of these shifts is unsure by about that much, and those from the blank were mostly more negative than the measured ones.", "threshold_shift_of_all_cells_V": {"mean": -0.339, "standard_error": 0.062, "cells": 125, "mean_from_the_stack_with_no_layer": -0.072}, "r2SCAN": {"vacuum_step_hafnia_less_silica_eV": -1.111, "slab_gap_eV": 3.687, "highest_filled_state_shares": {"Si": 0.0, "O": 0.94, "Hf": 0.05, "Be": 0.0, "Gd": 0.01}, "lowest_empty_state_shares": {"Si": 0.0, "O": 0.12, "Hf": 0.86, "Be": 0.0, "Gd": 0.02}, "threshold_shift_V": -0.516, "largest_force_left_eV_per_angstrom": 0.147, "dopants": {"Be": {"effective_coordination_number": 3.2, "oxygen_bond_angstrom": 1.59, "share_of_its_oxygens_on_Si": 0.29, "share_of_its_oxygens_on_Hf": 0.71}, "Gd": {"effective_coordination_number": 5.4, "oxygen_bond_angstrom": 2.29, "share_of_its_oxygens_on_Si": 0.5, "share_of_its_oxygens_on_Hf": 0.54}}, "Si_O_Si_bridges": 41, "oxygens_on_one_Si": 14, "O_O_bonds": 0}, "structure_from_the_learned_potentials": {"cell_angstrom": [10.5, 10.5, 29.0], "elements": "Si Si O O Si O O Si O Si Si Si O O O O Si Si O O O O Si O O O O O Si O Si O O O O O Si O Si O Si O O O O O O O O O Si O Si Si Si Si O Si O O O O O Si Si O O O O O O Si O O O O O O Hf O O O O O Hf O O Hf O Hf O O Hf O O O Hf Hf O Hf Hf O O Hf O O O O Hf Hf O Hf Hf Hf O O O O Hf O O O O O O O Hf O Hf Hf O O Hf O O O O Hf Hf Hf O Hf O O O O O O Be O O O O O Gd O Gd Be O Gd Gd Gd Gd", "tags": "1001111011100101110100101010010110101001110001111110100011100001001110101122122121122222211111211212222112122221212111122211111121222121212111221111111111111111111", "positions_angstrom": [[7.808, 3.359, 13.915], [10.06, 7.42, 6.338], [2.42, 7.739, 7.476], [3.486, 7.64, 9.673], [5.587, 8.356, 16.017], [0.714, 3.421, 9.523], [6.914, 5.162, 10.525], [6.4, 3.985, 6.884], [5.149, 9.612, 10.019], [2.217, 0.799, 12.269], [8.137, 1.739, 11.283], [7.18, 6.887, 6.032], [9.618, 8.591, 7.39], [3.482, 10.357, 12.801], [2.889, 2.609, 8.4], [0.586, 9.641, 10.008], [0.385, 4.676, 10.482], [7.997, 4.392, 9.622], [6.654, 5.325, 5.942], [0.502, 4.138, 12.018], [2.307, 5.9, 5.681], [6.117, 7.909, 5.301], [6.61, 5.295, 12.122], [0.992, 3.598, 6.875], [3.943, 4.755, 9.981], [8.722, 7.001, 5.472], [9.232, 8.927, 11.845], [6.251, 1.048, 8.448], [8.091, 9.01, 7.755], [5.391, 4.381, 12.551], [3.432, 8.661, 8.327], [2.282, 0.906, 10.648], [0.906, 10.294, 12.581], [0.709, 1.144, 8.322], [8.197, 2.889, 10.176], [4.889, 4.062, 7.454], [1.322, 3.713, 13.369], [2.571, 5.163, 8.155], [4.986, 8.916, 5.926], [1.447, 5.894, 10.356], [1.607, 0.197, 9.309], [8.393, 9.208, 18.115], [0.806, 8.001, 5.434], [0.138, 6.085, 7.099], [6.625, 2.439, 6.303], [4.679, 1.305, 14.688], [9.576, 0.995, 11.216], [6.434, 6.919, 12.352], [10.299, 2.179, 17.572], [9.418, 5.151, 9.947], [3.062, 6.129, 10.424], [2.778, 10.134, 8.319], [10.223, 10.018, 11.344], [1.266, 2.675, 8.209], [3.678, 4.028, 8.521], [6.469, 0.862, 6.824], [3.527, 6.575, 11.879], [4.711, 10.391, 13.942], [6.93, 0.736, 10.959], [7.447, 4.266, 8.084], [7.717, 10.283, 6.767], [4.834, 8.659, 7.532], [3.55, 8.438, 5.24], [6.445, 10.446, 9.645], [1.484, 5.181, 6.929], [7.299, 7.582, 7.517], [2.199, 2.274, 12.952], [7.734, 9.496, 9.244], [7.785, 2.216, 12.775], [5.354, 0.035, 5.899], [5.893, 9.651, 13.13], [2.321, 7.546, 5.862], [2.936, 6.387, 18.022], [7.537, 4.384, 20.146], [3.594, 4.373, 23.709], [6.039, 7.867, 23.757], [1.665, 0.457, 15.327], [6.359, 6.115, 21.945], [7.476, 0.868, 22.225], [4.401, 4.44, 16.099], [3.638, 6.112, 21.749], [10.26, 9.652, 16.358], [2.402, 7.765, 20.1], [8.893, 9.615, 21.748], [7.476, 4.366, 22.231], [8.847, 7.868, 23.706], [3.593, 0.868, 23.7], [2.228, 7.864, 22.227], [6.034, 0.863, 23.75], [0.818, 9.282, 14.62], [7.589, 7.987, 20.201], [2.092, 7.904, 14.785], [9.555, 9.233, 19.732], [8.635, 2.68, 15.152], [8.841, 0.87, 23.701], [7.846, 3.634, 17.33], [4.711, 0.681, 16.969], [10.141, 6.115, 23.334], [1.183, 4.829, 16.906], [2.228, 4.367, 22.231], [4.892, 9.613, 23.328], [6.358, 2.618, 21.943], [1.113, 9.616, 21.947], [9.916, 3.973, 16.343], [9.563, 8.168, 14.524], [6.038, 4.362, 23.76], [7.63, 6.671, 17.871], [8.886, 2.621, 21.749], [4.89, 6.114, 23.336], [2.224, 0.867, 22.229], [3.637, 2.623, 21.75], [0.973, 6.053, 18.578], [7.479, 7.865, 22.23], [0.916, 0.511, 17.19], [1.108, 6.115, 21.94], [7.766, 0.569, 19.972], [2.306, 4.394, 20.05], [4.681, 4.43, 18.903], [6.557, 9.505, 19.183], [8.845, 4.373, 23.706], [3.64, 9.613, 21.744], [1.107, 2.616, 21.939], [2.868, 10.19, 17.62], [4.899, 8.167, 19.534], [0.651, 10.09, 19.053], [10.129, 7.328, 19.713], [9.05, 7.8, 16.505], [5.786, 9.323, 17.304], [10.14, 9.615, 23.336], [4.002, 6.389, 19.632], [0.789, 7.863, 23.756], [0.784, 0.867, 23.758], [4.89, 2.616, 23.336], [9.858, 4.785, 18.852], [0.788, 4.363, 23.757], [4.938, 0.338, 19.133], [3.597, 7.866, 23.699], [3.176, 9.674, 19.506], [10.138, 2.616, 23.334], [8.435, 6.076, 19.582], [3.683, 2.391, 17.696], [3.46, 2.835, 19.676], [6.364, 9.614, 21.937], [8.887, 6.118, 21.748], [8.888, 5.689, 15.843], [6.501, 3.566, 14.9], [0.327, 3.538, 14.578], [2.54, 1.039, 20.127], [4.288, 3.841, 17.455], [4.904, 6.936, 16.147], [0.291, 7.247, 17.213], [7.071, 8.07, 15.416], [6.43, 1.506, 16.842], [4.556, 9.436, 15.271], [2.723, 6.077, 15.758], [7.911, 4.784, 13.071], [4.378, 3.439, 14.11], [7.334, 2.597, 16.213], [2.533, 4.65, 13.897], [8.638, 2.705, 19.178], [6.694, 5.39, 16.374], [7.795, 8.353, 13.292], [4.704, 8.297, 11.642]]}, "structure_after_r2SCAN": {"cell_angstrom": [10.5, 10.5, 29.0], "elements": "Si Si O O Si O O Si O Si Si Si O O O O Si Si O O O O Si O O O O O Si O Si O O O O O Si O Si O Si O O O O O O O O O Si O Si Si Si Si O Si O O O O O Si Si O O O O O O Si O O O O O O Hf O O O O O Hf O O Hf O Hf O O Hf O O O Hf Hf O Hf Hf O O Hf O O O O Hf Hf O Hf Hf Hf O O O O Hf O O O O O O O Hf O Hf Hf O O Hf O O O O Hf Hf Hf O Hf O O O O O O Be O O O O O Gd O Gd Be O Gd Gd Gd Gd", "tags": "1001111011100101110100101010010110101001110001111110100011100001001110101122122121122222211111211212222112122221212111122211111121222121212111221111111111111111111", "positions_angstrom": [[7.712, 3.343, 13.916], [10.06, 7.42, 6.338], [2.42, 7.739, 7.476], [3.471, 7.631, 9.664], [5.43, 8.372, 16.024], [0.704, 3.428, 9.516], [6.889, 5.174, 10.528], [6.4, 3.985, 6.884], [5.107, 9.615, 10.0], [2.132, 0.836, 12.269], [8.111, 1.74, 11.265], [7.18, 6.887, 6.032], [9.618, 8.591, 7.39], [3.411, 10.434, 12.812], [2.889, 2.609, 8.4], [0.578, 9.628, 10.004], [0.346, 4.694, 10.456], [7.972, 4.403, 9.624], [6.654, 5.325, 5.942], [0.396, 4.177, 11.997], [2.307, 5.9, 5.681], [6.117, 7.909, 5.301], [6.529, 5.291, 12.116], [0.992, 3.598, 6.875], [3.93, 4.756, 9.975], [8.722, 7.001, 5.472], [9.211, 8.915, 11.85], [6.251, 1.048, 8.448], [8.091, 9.01, 7.755], [5.306, 4.365, 12.51], [3.432, 8.661, 8.327], [2.245, 0.92, 10.647], [0.841, 10.312, 12.574], [0.709, 1.144, 8.322], [8.177, 2.902, 10.177], [4.889, 4.062, 7.454], [1.174, 3.748, 13.367], [2.571, 5.163, 8.155], [4.986, 8.916, 5.926], [1.421, 5.892, 10.324], [1.597, 0.191, 9.307], [8.221, 9.21, 18.116], [0.806, 8.001, 5.434], [0.138, 6.085, 7.099], [6.625, 2.439, 6.303], [4.533, 1.326, 14.765], [9.54, 0.98, 11.166], [6.33, 6.915, 12.347], [10.127, 2.182, 17.572], [9.392, 5.172, 9.895], [3.033, 6.122, 10.407], [2.778, 10.134, 8.319], [10.19, 10.007, 11.326], [1.266, 2.675, 8.209], [3.678, 4.028, 8.521], [6.469, 0.862, 6.824], [3.462, 6.561, 11.876], [4.612, 10.438, 13.973], [6.897, 0.738, 10.956], [7.447, 4.266, 8.084], [7.717, 10.283, 6.767], [4.834, 8.659, 7.532], [3.55, 8.438, 5.24], [6.416, 10.44, 9.645], [1.484, 5.181, 6.929], [7.299, 7.582, 7.517], [2.058, 2.31, 12.943], [7.707, 9.49, 9.241], [7.784, 2.219, 12.76], [5.354, 0.035, 5.899], [5.826, 9.732, 13.177], [2.321, 7.546, 5.862], [2.731, 6.38, 18.05], [7.324, 4.414, 20.145], [3.369, 4.388, 23.693], [5.814, 7.882, 23.74], [1.478, 0.497, 15.334], [6.134, 6.131, 21.928], [7.251, 0.883, 22.208], [4.255, 4.444, 16.116], [3.413, 6.127, 21.732], [10.121, 9.648, 16.388], [2.216, 7.789, 20.103], [8.668, 9.63, 21.731], [7.251, 4.382, 22.214], [8.622, 7.883, 23.689], [3.368, 0.883, 23.683], [2.002, 7.88, 22.21], [5.809, 0.878, 23.733], [0.648, 9.33, 14.622], [7.392, 7.992, 20.194], [1.947, 7.986, 14.728], [9.357, 9.247, 19.735], [8.497, 2.646, 15.176], [8.615, 0.885, 23.685], [7.684, 3.672, 17.302], [4.549, 0.715, 16.998], [9.916, 6.13, 23.317], [1.005, 4.796, 16.939], [2.002, 4.382, 22.214], [4.667, 9.628, 23.312], [6.133, 2.633, 21.926], [0.888, 9.631, 21.93], [9.758, 3.97, 16.346], [9.424, 8.188, 14.566], [5.813, 4.378, 23.744], [7.483, 6.681, 17.865], [8.661, 2.636, 21.732], [4.665, 6.129, 23.32], [1.999, 0.882, 22.213], [3.412, 2.638, 21.734], [0.773, 6.035, 18.583], [7.254, 7.88, 22.214], [0.75, 0.52, 17.201], [0.883, 6.13, 21.923], [7.562, 0.55, 19.977], [2.053, 4.398, 20.05], [4.443, 4.449, 18.941], [6.371, 9.495, 19.174], [8.62, 4.388, 23.69], [3.415, 9.628, 21.728], [0.882, 2.631, 21.923], [2.705, 10.218, 17.624], [4.713, 8.168, 19.51], [0.448, 10.094, 19.047], [9.932, 7.345, 19.673], [8.93, 7.8, 16.53], [5.624, 9.355, 17.296], [9.914, 9.63, 23.319], [3.796, 6.416, 19.641], [0.564, 7.878, 23.74], [0.558, 0.882, 23.742], [4.664, 2.631, 23.319], [9.658, 4.796, 18.858], [0.562, 4.378, 23.74], [4.752, 0.324, 19.143], [3.371, 7.881, 23.682], [2.994, 9.692, 19.506], [9.913, 2.631, 23.317], [8.254, 6.088, 19.579], [3.52, 2.403, 17.712], [3.221, 2.856, 19.672], [6.138, 9.629, 21.92], [8.661, 6.133, 21.732], [8.775, 5.694, 15.846], [6.378, 3.539, 14.874], [0.155, 3.568, 14.557], [2.339, 1.052, 20.121], [4.104, 3.864, 17.476], [4.706, 6.974, 16.188], [0.187, 7.233, 17.172], [6.91, 8.026, 15.431], [6.281, 1.526, 16.904], [4.416, 9.434, 15.249], [2.512, 6.134, 15.777], [7.81, 4.784, 13.089], [4.234, 3.461, 14.101], [7.165, 2.604, 16.223], [2.372, 4.694, 13.902], [8.424, 2.691, 19.162], [6.535, 5.43, 16.313], [7.702, 8.371, 13.285], [4.598, 8.336, 11.682]]}, "run_times": ["melt and quench of 2 cells with the learned potential PET-MAD, 64 runs (163 atoms): 2,070 to 7,181 s each on 4 vCPUs (AMD EPYC, Intel Xeon).", "r²SCAN relaxation in VASP, 127 runs (163 atoms): 736 to 7,932 s each on 16 vCPUs (AMD EPYC, Intel Xeon).", "HSE06 single point in VASP, 4 runs (163 atoms): 1,262 to 3,246 s each on 16 vCPUs (AMD EPYC)."]}